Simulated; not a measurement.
{"formula": "Ce8TiS17", "space_group": "C2/m", "property": "Bader charges", "method": {"name": "r²SCAN, with Bader's analysis of the density", "program": "our DFT code", "known_error": "In our tests on over 100 crystals, our DFT code's and VASP's mean charges of an element differed by 0.01 e in the median, and by about 0.3 e at most, in perchlorates, where our DFT code's match a calculation with all the electrons."}, "notes": ["Sites are numbered by element in the order of the structure's list, and are given only where an element's atoms differ by 0.05 e or more.", "A Bader charge is not an oxidation state: in a salt it's usually smaller, and in an alloy it also counts how the atoms share the space.", "Our own script averages the atoms' charges, and gives any maximum of the density on a bond between two like atoms of a non-metal or metalloid to those atoms.", "The remaining notes are on the crystal's structure and ground state.", "r²SCAN leaves the 4f electron of trivalent Ce at the Fermi level, which can make an insulator a metal. A partly filled 4f shell has several states in r²SCAN, and a calculation can end in one that is up to 0.1 eV per atom above the lowest.", "Beside the open 4f shell of trivalent Ce, Eu or Yb, the gap in r²SCAN usually opens at the 4f levels, and was 4 to 8 times too narrow in our tests on five oxides.", "r²SCAN can choose the wrong magnetic order, or give one to a crystal that really has none."], "caution": "The crystal's structure or ground state is in some doubt; see the notes after the results.", "values": {"mean_charges_e": {"Ce": 1.97, "Ti": 1.89, "S": -1.04}, "charges_of_unlike_sites_e": {"S1": -0.99, "S2": -1.01, "S3": -1.06, "S4": -1.05, "S5": -1.04, "S6": -1.02, "S7": -1.05}, "mean_basin_volumes_Å3": {"Ce": 18.4, "Ti": 8.8, "S": 26.0}}, "structure": {"cell": {"a": 13.394, "b": 8.578, "c": 10.578, "beta": 100.67}, "sites": [["Ce", "4i", 0.2067, 0, 0.4583], ["Ce", "4i", 0.3167, 0, 0.9776], ["Ce", "8j", 0.0584, 0.2464, 0.7037], ["Ti", "2a", 0, 0, 0], ["S", "2c", 0, 0, 0.5], ["S", "4i", 0.0596, 0, 0.2256], ["S", "4i", 0.2074, 0, 0.7206], ["S", "4i", 0.3021, 0, 0.2459], ["S", "4i", 0.4803, 0, 0.8305], ["S", "8j", 0.1274, 0.3022, 0.4669], ["S", "8j", 0.1288, 0.1897, 0.9714]], "relaxed_in": "r²SCAN", "starting_structure": "a guess, made by putting other elements into another crystal's structure, and relaxing or resizing it with learned potentials"}, "ground_state": {"method": "r²SCAN", "program": "our DFT code", "energy_above_hull_meV_per_atom": 13, "magnetic_order": "antiferromagnetic"}, "notes_on_the_results": {"notes": ["The remaining notes are on the crystal's structure and ground state.", "In its magnetic order, a distortion shifts atoms by up to 0.03 Å, which is averaged out in the structure that is given."]}, "run_times": {"this_property": ["Our DFT code, r²SCAN single point with Bader charges (26 atoms, 72 k-points, spin-polarised): 57 min on 16 vCPUs (Intel Xeon)."]}}